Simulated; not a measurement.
{"formula": "MnScInF6", "space_group": "P312", "property": "lattice thermal conductivity", "of": {"temperature_K": 300}, "method": {"name": "the phonons' Boltzmann equation with three-phonon, four-phonon and isotope scattering but none by spins, and wave-like tunnelling between branches, on forces from r²SCAN+U", "program": "The DFT code, phono3py 4.13 and FourPhonon 1.3, with our own scripts for the force constants", "known_error": "In our tests near 300 K, some in PBEsol, crystals that were too anharmonic for this method or had imaginary modes came out at 0.3 to 4 times the measured value."}, "notes": ["The crystal is taken as perfectly ordered, and any mixing of its elements on one kind of site, as in a solid solution, would usually lower the conductivity, and greatly if their masses differ widely.", "The forces are those of the ferromagnetic state that was calculated, at 0 K. Heat that the spins carry is left out, and so is their scattering of phonons. That scattering would lower the lattice's part, above all where the spins are disordered. In our test at 300 K, MnF₂, MnO and MnTe, and NiO and Fe₂O₃ with a U, came out at 0.7 to 1.4 times their measured conductivities, but Cr₂O₃ at 3.4 times.", "Wavevectors q are in the reciprocal axes of the conventional cell.", "The remaining notes are on the crystal's structure and ground state.", "In our tests on five chlorides and bromides, the gap in r²SCAN with a U was up to 1.5 eV too narrow. We have tested no fluoride, whose gap may be several eV too narrow.", "r²SCAN+U can choose the wrong magnetic order, or give one to a crystal that really has none."], "caution": "Some of these results are doubtful; see the notes after them.", "structure": {"cell": {"a": 5.631, "c": 5.71}, "sites": [["Mn", "1a", 0, 0, 0], ["Sc", "1c", "1/3", "2/3", 0], ["In", "1f", "2/3", "1/3", 0.5], ["F", "6l", 0.0556, 0.3468, 0.1943]], "relaxed_in": "r²SCAN+U (U = 1.7 eV on Mn)", "starting_structure": "a calculated one from the Alexandria database"}, "values": {"conductivity_W_per_m_K": null}, "ground_state": {"method": "r²SCAN+U", "program": "dft", "energy_above_hull_meV_per_atom": 69, "magnetic_order": "ferromagnetic", "kind_of_order_is_decided_in_this_method": false}, "notes_on_the_results": {"notes": ["The conductivity isn't settled, since at 300 K the calculated widths of its phonons are on average 14.9% of their frequencies, and we trust this perturbation theory only up to 8%. Without four-phonon scattering, whose calculated rates are unsure once they are so high, the mean width would be 6.9%. The fitted force constants give no imaginary phonon.", "The solution itself came to 0.72 W/(m K), as a mean over directions. That and the figures below may be far off, and count as no values. In our tests, crystals that were too anharmonic mostly came out at 0.4 to 0.9 times their measured conductivities, but CuI at 4 times. The force constants were fitted to the forces in 158 randomly displaced supercells, with Born charges found by perturbation theory with PBEsol+U, on the crystal as relaxed in that, with a U of 3.9 eV on Mn.", "By direction, the solution came to 0.87 W/(m K) in the plane of a and b, and 0.43 along c.", "The heat capacity is 2.09 MJ/(m³ K). In displacements as large as classical thermal motion's, the cubic forces are 23% of the harmonic ones. The strongest bonds set that figure, which says little of a loosely held atom. Over all the modes, most of which carry little heat, the phonons' widths are on average 14.9% of their frequencies, and would be 6.9% without four-phonon scattering. Four-phonon collisions make 37% of the scattering of those that carry the heat.", "Half of the heat is carried by phonons below 108 cm⁻¹, and nine tenths below 376, in a spectrum that reaches 531. Half is carried by free paths of over 0.70 nm, in modes that hold 8.3% of the heat capacity. Half is carried by phonons that are faster than 1.6 km/s, and half by those that live longer than 0.43 ps. These medians follow whichever modes still carry the heat, so more scattering can raise them. Those figures are of the mean over directions. In the worst one, half of the heat is carried by modes that hold 2.4% of the heat capacity, and the carriers' velocities have a median component that way of 1.0 km/s, and their lifetimes a median of 0.46 ps. In the best, those are 4.5%, 1.3 km/s and 0.43 ps.", "By frequency, in steps of 50 cm⁻¹ from zero, the shares of the heat are 36, 12, 12, 14, 8, 4, 2, 3, 3 and 4%, with 2% above 500. By branch, counted from the lowest at each wavevector, the first 6 carry 10, 16, 9, 2, 3 and 4%, and the other 21 together 55%.", "These are the 8 modes with the largest shares of the heat on this mesh of 1,089 wavevectors, each with its number of equivalent wavevectors, its frequency, speed and lifetime, and their joint share: branch 3 at q = (1/11, 0, 0), ×6, 27 cm⁻¹, 4.2 km/s, 2.6 ps, 3.8%; branch 2 at q = (1/11, 0, 1/9), ×12, 15 cm⁻¹, 1.8 km/s, 4.8 ps, 2.4%; branch 3 at q = (1/11, 0, 1/9), ×12, 31 cm⁻¹, 3.4 km/s, 1.3 ps, 2.3%; branch 2 at q = (1/11, 0, 0), ×6, 12 cm⁻¹, 1.9 km/s, 6.5 ps, 1.9%; branch 1 at q = (1/11, 0, 1/9), ×12, 14 cm⁻¹, 1.5 km/s, 4.8 ps, 1.6%; branch 2 at q = (1/11, 1/11, 0), ×6, 19 cm⁻¹, 1.8 km/s, 4.5 ps, 1.0%; branch 2 at q = (1/11, 1/11, 1/9), ×6, 19 cm⁻¹, 1.6 km/s, 6.3 ps, 0.9%; branch 2 at q = (2/11, 0, 1/9), ×12, 24 cm⁻¹, 1.7 km/s, 2.6 ps, 0.9%. The modes nearest Γ also stand for the longer waves that the mesh misses, so their shares, and those of the lowest frequencies, depend on the mesh. The four-phonon rates are sampled at random, so the lifetime and share of a mode that is scattered mostly that way can be far off.", "It would be 31% higher without four-phonon scattering, the same with one isotope of each element, and the same by relaxation times, which treat every collision as resisting the flow. Tunnelling between modes gives 58% of it, or 0.42 W/(m K), which is left out of the shares of the heat above. Our own correction for the longest sound waves, which phono3py's mesh samples poorly, gives 2% of the conductivity. In grains of 100 nm, whose walls scatter every phonon, it is 0.72 W/(m K), or 100% as much. That includes 0.42 W/(m K) of tunnelling, which was calculated again with the walls' scattering added to the modes' widths. Of the heat in those grains, tunnelling aside, half is carried below 110 cm⁻¹ and nine tenths below 380, and the lowest three branches carry 34%. With tunnelling, the conductivity within such a grain is 0.86 W/(m K) along a, 0.86 along b and 0.43 along c. Tunnelling isn't calculated again for the mean values without four-phonon scattering and with one isotope of each element, but is held at 0.42 W/(m K).", "By the fitted force constants, the lowest optical mode at Γ is 50 cm⁻¹, moving the atoms mostly perpendicular to c, with 64% of its kinetic energy on In and 23% on F; and the lowest mode of the waves that double the cell, at M, is 20 cm⁻¹, with 49% of its kinetic energy on In and 40% on F. Under 40 cm⁻¹ the fit can be off by tens of cm⁻¹, and can hide a weak instability. A mode can be low because its atoms are heavy, so these shares needn't show which atom is held most loosely.", "At 300 K its phonons are strongly damped. Heat then also shifts their frequencies, which is left out, and can change the value by a third or more.", "A separate calculation of its harmonic spectrum, by frozen waves, found no imaginary mode at its own wavevectors.", "The remaining notes are on the crystal's structure and ground state.", "The magnetic order is undecided, since the lowest states are too close to rank with confidence.", "The gap depends on the order: in r²SCAN+U and on the same k-points, another state, with opposed spins and no net moment, has a gap that is 0.26 eV wider."]}, "run_times": {"this_property": ["Drawing of randomly displaced supercells: 2 s on 4 vCPUs (AMD EPYC).", "r²SCAN+U single point, 146 runs (spin-polarised): from 6 s (27 atoms, 12 k-points) to 20 s (45 atoms, 9 k-points) on 16 vCPUs (AMD EPYC), summing to 31 min.", "r²SCAN+U single point, 16 runs (27 atoms, spin-polarised): from 19 s to 23 s (both of those: 9 k-points) on 4 vCPUs (AMD EPYC), summing to 5.6 min.", "PBEsol+U single point (9 atoms, 4×4×4 k-mesh, spin-polarised): 8 s on 4 vCPUs (AMD EPYC).", "PBEsol+U relaxation (9 atoms, 4×4×4 k-mesh, spin-polarised, 7 steps): 17 s on 4 vCPUs (AMD EPYC).", "PBEsol+U relaxation (9 atoms, 7×7×7 k-mesh, spin-polarised, 2 steps): 9 s on 16 vCPUs (AMD EPYC).", "PBEsol+U single point with band energies, 3 runs (9 atoms, 7×7×7 k-mesh, spin-polarised): from 14 s (bands at 15 k-points) to 25 s (bands at 68 k-points) on 4 vCPUs (AMD EPYC), summing to 54 s.", "PBEsol+U DFPT permittivity and Born charges with their ground state (9 atoms, 4×4×4 k-mesh, further k-points of its own for the field's response, spin-polarised): 29 s on 4 vCPUs (AMD EPYC).", "phono3py and FourPhonon, phonon Boltzmann transport with three-phonon scattering and randomly sampled four-phonon processes, after a fit of force constants to given forces (9 atoms, 1,089 three-phonon q-points): 4.3 min on 16 vCPUs (AMD EPYC).", "Together these used 9.9 vCPU-hours."]}}